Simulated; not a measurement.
{"material": "VZn₃ on 3C-SiC(110)", "family": "contacts to silicon carbide", "design": {"semiconductor": "3C-SiC", "face": "(110)", "contact": "VZn3"}, "name": "VZn₃ on 3C-SiC(110)", "semiconductor": "3C-SiC", "semiconductor_face": "(110)", "contact": "VZn3", "contact_structure": "relaxed from COD 1527225", "contact_space_group": "Pm-3m", "spin": "none, so any magnetic order is left out", "terminating_element": null, "segregated_element": null, "method": "Periodic cells of alternating semiconductor and contact, each with two interfaces and its own orientation of the contact, which takes the strain. The learned potential PET-MAD chose each cell's endings and arrangement. Our DFT code then relaxed all but the semiconductor's middle in r²SCAN (PAW, 480 eV). A barrier joins r²SCAN's Fermi level to the bulk's HSE06 band edges through the electrostatic potential in that middle, with spin–orbit coupling in the valence edge. It and the interface energy are means of the cell's two interfaces. The interface energy is against the bulk semiconductor and the strained contact, whose strain energy is the learned potential's, at the chemical potentials given, which are in the middle of any range that is left free, and against the pure element for any added atoms. That with no reservoir has each cell at the potentials that favour it least, of those that the two crystals allow. A relaxation has settled once its forces are under 0.12 eV/Å and the next step promises under 0.03 eV, or once they are under 0.35 eV/Å and two steps have gained under 0.03 eV.", "check_against_measurements": {"summary": "This method failed its comparison with measurements on such contacts. Against 8 published barriers of cleanly laid or reacted contacts on bare 6H-SiC, it was 0.39 eV off (root mean square), and 0.18 eV too high on average. Seven more, on oxygen-covered 3C-SiC, were 0.71 eV too low. Over all 15, the difference between two contacts was 0.51 eV off, which is worse than the 0.41 eV of predicting none, and had the right sign in only 12 of 23 pairs that differ by 0.2 eV or more. Most compounds, and interface energies, are unchecked. The calculated gaps are 0.11 to 0.14 eV under the measured ones in Hara's thesis (Kyoto University). So these values are this method's, and aren't known to be a real contact's.", "properties": {}}, "notes": ["with one cell, the barrier is that of the arrangement found, and another search could give a different one", "every interface is clean and at 0 K; the search lets the outer 3 to 4 Å of each crystal mix, which for a reactive metal can take up most or all of the contact, as that may be only 11 Å thick", "the search is short and can miss the lowest arrangement, and the barriers have no image lowering or band bending", "the k-mesh is shifted to leave out the zone's centre, so states at a band's very edge aren't sampled; a negative barrier means that the Fermi level lies in the band, and its size is rough", "VASP supplied the band edges' small steps from the k-mesh to the true extrema, and the spin–orbit shift"], "electron_barrier_eV": 0.5, "hole_barrier_eV": 1.72, "hse06_band_gap_eV": 2.22, "interface_energy_J_per_m2": 2.39, "interface_energy_with_no_reservoir_J_per_m2": 2.4, "values_are": "means over the cells", "cells_without_a_result": 0, "barrier_standard_error_eV": 0.27, "barrier_standard_error_is": "from the 0.27 eV by which such a contact's cells usually scatter", "chemical_potentials_against_the_elements_eV": {"Si": -0.36, "C": -0.36, "V": -0.17, "Zn": -0.06}, "cells": [{"contact_face": "(110)", "contact_strains_percent": [-0.3, -0.3], "area_angstrom2": 40.2, "formula": "C42Si42V10Zn29", "electron_barrier_eV": 0.5, "hole_barrier_eV": 1.72, "interface_energy_J_per_m2": 2.39, "rough_electron_barriers_at_the_semiconductors_upper_and_lower_faces_from_the_field_in_its_middle_eV": [0.69, 0.31], "k_mesh": [6, 4, 1], "largest_force_eV_per_angstrom": 0.114, "relaxation_settled": true, "thickest_mixed_layer_angstrom": 0.0, "contact_atoms": 39, "contact_atoms_over_3.6_angstrom_from_the_semiconductors": 25, "structure_from_the_learned_potential": {"lattice_angstrom": [[3.079, 4.354, 0.0], [-6.157, 4.354, 0.0], [-1.356, 0.101, 35.133]], "species": ["Zn", "Zn", "Zn", "Zn", "Zn", "V", "Zn", "V", "Zn", "V", "Si", "Si", "C", "C", "Si", "C", "C", "Si", "C", "C", "Si", "Si", "Si", "C", "Si", "C", "Si", "C", "Si", "C", "Si", "C", "Si", "C", "Si", "C", "Si", "C", "Si", "C", "Si", "C", "Si", "C", "Si", "C", "Si", "C", "Si", "C", "Si", "C", "Si", "C", "Si", "C", "Si", "C", "Si", "C", "Si", "C", "Si", "C", "Si", "C", "Si", "C", "Si", "C", "Si", "Si", "C", "C", "Si", "C", "C", "C", "Si", "Si", "Si", "C", "Si", "Si", "C", "C", "C", "Si", "C", "Si", "C", "Si", "Si", "C", "Zn", "Zn", "V", "Zn", "Zn", "Zn", "Zn", "Zn", "Zn", "V", "V", "Zn", "Zn", "Zn", "Zn", "Zn", "Zn", "V", "V", "Zn", "Zn", "Zn", "Zn", "Zn", "Zn", "V", "V", "Zn", "Zn"], "cartesian_positions_angstrom": [[0.459, 4.667, -12.124], [-2.627, 6.84, -12.048], [-4.179, 4.579, -12.002], [-1.089, 2.51, -11.92], [1.238, 2.253, -10.84], [2.703, 4.534, -10.65], [-2.047, 4.852, -10.591], [-3.365, 2.52, -10.606], [0.282, 4.546, -9.728], [-4.537, 4.422, -9.296], [-1.636, 6.4, -8.532], [-1.51, 2.17, -8.512], [-3.042, 7.745, -8.513], [-3.105, 3.193, -8.486], [1.567, 2.352, -8.446], [-0.024, 3.248, -8.312], [-4.58, 5.42, -6.986], [-3.06, 4.308, -6.939], [-1.557, 1.095, -6.921], [-1.562, 5.42, -6.92], [-0.015, 0.045, -6.924], [-0.011, 4.358, -6.872], [-1.551, 6.531, -5.39], [-3.084, 3.252, -5.393], [-4.609, 6.527, -5.403], [-3.077, 7.628, -5.404], [-1.538, 2.177, -5.38], [0.003, 3.256, -5.361], [-3.079, 4.354, -3.848], [-1.539, 5.442, -3.848], [-6.157, 4.354, -3.848], [-4.618, 5.442, -3.848], [0.0, 4.354, -3.848], [-1.539, 1.088, -3.848], [-1.539, 6.531, -2.309], [-3.079, 3.265, -2.309], [-4.618, 6.531, -2.309], [-3.079, 7.619, -2.309], [-1.539, 2.177, -2.309], [0.0, 3.265, -2.309], [-3.079, 4.354, -0.77], [-1.539, 5.442, -0.77], [-6.157, 4.354, -0.77], [-4.618, 5.442, -0.77], [0.0, 4.354, -0.77], [-1.539, 1.088, -0.77], [-1.539, 6.531, 0.77], [-3.079, 3.265, 0.77], [-4.618, 6.531, 0.77], [-3.079, 7.619, 0.77], [-1.539, 2.177, 0.77], [0.0, 3.265, 0.77], [-3.079, 4.354, 2.309], [-1.539, 5.442, 2.309], [-6.157, 4.354, 2.309], [-4.618, 5.442, 2.309], [0.0, 4.354, 2.309], [-1.539, 1.088, 2.309], [-1.539, 6.531, 3.848], [-3.079, 3.265, 3.848], [-4.618, 6.531, 3.848], [-3.079, 7.619, 3.848], [-1.539, 2.177, 3.848], [0.0, 3.265, 3.848], [-3.078, 4.351, 5.389], [-1.54, 5.441, 5.386], [-6.157, 4.354, 5.39], [-4.617, 5.441, 5.382], [-0.001, 4.353, 5.392], [-1.54, 1.089, 5.397], [1.541, 2.177, 6.918], [-1.541, 6.528, 6.927], [-3.078, 3.258, 6.929], [-3.079, 7.62, 6.931], [-1.539, 2.173, 6.947], [-0.0, 3.265, 6.937], [-4.612, 5.44, 8.445], [-1.545, 5.441, 8.465], [-3.076, 4.347, 8.463], [0.004, 0.005, 8.472], [-0.006, 4.352, 8.48], [-1.539, 1.083, 8.505], [1.549, 2.175, 9.975], [-1.547, 6.528, 10.01], [-3.07, 3.235, 10.005], [0.004, 3.244, 10.022], [-3.08, 7.633, 10.024], [-1.541, 2.162, 10.067], [-4.587, 5.419, 11.448], [-3.08, 4.375, 11.497], [-1.543, 5.431, 11.51], [-0.036, 4.353, 11.542], [0.021, 0.084, 11.553], [-1.553, 1.127, 11.655], [-4.053, 6.788, 12.767], [-0.725, 6.538, 13.006], [1.448, 4.712, 13.564], [-0.268, 2.707, 13.627], [-3.295, 4.467, 13.953], [-5.595, 4.773, 15.01], [-0.908, 4.768, 15.055], [-2.393, 2.469, 15.1], [-3.978, 6.881, 15.175], [-0.164, 2.574, 16.438], [-3.207, 4.748, 16.456], [1.405, 4.714, 16.411], [-1.669, 6.947, 16.364], [-3.982, 6.929, 17.769], [-0.903, 4.767, 17.737], [-5.526, 4.747, 17.739], [-2.456, 2.572, 17.754], [1.407, 4.755, 19.088], [-1.671, 6.937, 19.092], [-0.14, 2.579, 19.091], [-3.213, 4.756, 19.108], [-5.526, 4.75, 20.44], [-2.449, 2.578, 20.451], [-3.98, 6.93, 20.431], [-0.907, 4.765, 20.408], [-0.135, 2.583, 21.748], [-3.224, 4.747, 21.787], [1.41, 4.763, 21.762], [-1.668, 6.93, 21.773]]}, "structure_relaxed_in_r2scan": {"lattice_angstrom": [[3.079, 4.354, 0.0], [-6.157, 4.354, 0.0], [-1.402, 0.025, 35.068]], "species": ["Zn", "Zn", "Zn", "Zn", "Zn", "V", "Zn", "V", "Zn", "V", "Si", "Si", "C", "C", "Si", "C", "C", "Si", "C", "C", "Si", "Si", "Si", "C", "Si", "C", "Si", "C", "Si", "C", "Si", "C", "Si", "C", "Si", "C", "Si", "C", "Si", "C", "Si", "C", "Si", "C", "Si", "C", "Si", "C", "Si", "C", "Si", "C", "Si", "C", "Si", "C", "Si", "C", "Si", "C", "Si", "C", "Si", "C", "Si", "C", "Si", "C", "Si", "C", "Si", "Si", "C", "C", "Si", "C", "C", "C", "Si", "Si", "Si", "C", "Si", "Si", "C", "C", "C", "Si", "C", "Si", "C", "Si", "Si", "C", "Zn", "Zn", "V", "Zn", "Zn", "Zn", "Zn", "Zn", "Zn", "V", "V", "Zn", "Zn", "Zn", "Zn", "Zn", "Zn", "V", "V", "Zn", "Zn", "Zn", "Zn", "Zn", "Zn", "V", "V", "Zn", "Zn"], "cartesian_positions_angstrom": [[0.51, 4.726, -12.114], [-2.577, 6.904, -12.008], [-4.149, 4.608, -11.971], [-1.033, 2.58, -11.898], [1.32, 2.312, -10.824], [2.729, 4.67, -10.602], [-2.036, 4.893, -10.59], [-3.278, 2.532, -10.504], [0.295, 4.513, -9.726], [-4.498, 4.35, -9.266], [-1.742, 6.348, -8.583], [-1.482, 2.133, -8.527], [-3.093, 7.751, -8.511], [-3.049, 3.208, -8.512], [1.536, 2.328, -8.44], [-0.037, 3.243, -8.295], [-4.585, 5.416, -6.974], [-3.052, 4.307, -6.94], [-1.562, 1.09, -6.92], [-1.561, 5.443, -6.927], [-0.022, 0.035, -6.929], [-0.018, 4.365, -6.871], [-1.551, 6.536, -5.395], [-3.082, 3.253, -5.392], [-4.608, 6.529, -5.399], [-3.078, 7.629, -5.398], [-1.539, 2.174, -5.386], [0.0, 3.257, -5.359], [-3.079, 4.354, -3.848], [-1.539, 5.442, -3.848], [-6.157, 4.354, -3.848], [-4.618, 5.442, -3.848], [0.0, 4.354, -3.848], [-1.539, 1.088, -3.848], [-1.539, 6.531, -2.309], [-3.079, 3.265, -2.309], [-4.618, 6.531, -2.309], [-3.079, 7.619, -2.309], [-1.539, 2.177, -2.309], [0.0, 3.265, -2.309], [-3.079, 4.354, -0.77], [-1.539, 5.442, -0.77], [-6.157, 4.354, -0.77], [-4.618, 5.442, -0.77], [0.0, 4.354, -0.77], [-1.539, 1.088, -0.77], [-1.539, 6.531, 0.77], [-3.079, 3.265, 0.77], [-4.618, 6.531, 0.77], [-3.079, 7.619, 0.77], [-1.539, 2.177, 0.77], [0.0, 3.265, 0.77], [-3.079, 4.354, 2.309], [-1.539, 5.442, 2.309], [-6.157, 4.354, 2.309], [-4.618, 5.442, 2.309], [0.0, 4.354, 2.309], [-1.539, 1.088, 2.309], [-1.539, 6.531, 3.848], [-3.079, 3.265, 3.848], [-4.618, 6.531, 3.848], [-3.079, 7.619, 3.848], [-1.539, 2.177, 3.848], [0.0, 3.265, 3.848], [-3.078, 4.355, 5.388], [-1.54, 5.444, 5.385], [-6.157, 4.357, 5.391], [-4.617, 5.445, 5.383], [-0.002, 4.355, 5.392], [-1.54, 1.09, 5.396], [1.541, 2.183, 6.92], [-1.542, 6.534, 6.926], [-3.079, 3.265, 6.927], [-3.078, 7.626, 6.932], [-1.541, 2.178, 6.944], [-0.002, 3.269, 6.935], [-4.613, 5.45, 8.447], [-1.545, 5.45, 8.46], [-3.076, 4.356, 8.464], [0.004, 0.013, 8.477], [-0.007, 4.36, 8.479], [-1.54, 1.089, 8.498], [1.548, 2.19, 9.978], [-1.547, 6.537, 10.008], [-3.071, 3.246, 10.001], [0.004, 3.257, 10.019], [-3.078, 7.646, 10.029], [-1.542, 2.169, 10.059], [-4.588, 5.435, 11.454], [-3.085, 4.384, 11.502], [-1.54, 5.433, 11.503], [-0.03, 4.363, 11.547], [0.017, 0.112, 11.574], [-1.553, 1.139, 11.647], [-3.96, 6.784, 12.78], [-0.688, 6.53, 13.001], [1.447, 4.695, 13.576], [-0.261, 2.684, 13.573], [-3.278, 4.447, 13.941], [-5.567, 4.708, 15.0], [-0.914, 4.752, 15.029], [-2.412, 2.451, 15.09], [-3.967, 6.854, 15.16], [-0.167, 2.538, 16.334], [-3.218, 4.723, 16.43], [1.4, 4.688, 16.403], [-1.676, 6.922, 16.366], [-3.997, 6.903, 17.747], [-0.902, 4.729, 17.714], [-5.533, 4.729, 17.728], [-2.448, 2.549, 17.732], [1.402, 4.728, 19.07], [-1.672, 6.907, 19.063], [-0.14, 2.551, 19.053], [-3.216, 4.733, 19.079], [-5.516, 4.724, 20.415], [-2.452, 2.559, 20.42], [-3.977, 6.899, 20.409], [-0.918, 4.73, 20.376], [-0.133, 2.55, 21.722], [-3.224, 4.733, 21.783], [1.406, 4.738, 21.724], [-1.66, 6.905, 21.741]]}}], "run_times": ["structure search with the learned potential PET-MAD (123 atoms): 590 s on 16 vCPUs (Intel Xeon).", "r²SCAN relaxation in our DFT code (123 atoms): 136 s on 16 vCPUs (AMD EPYC).", "r²SCAN single point in our DFT code (123 atoms): 370 s on 16 vCPUs (AMD EPYC)."]}